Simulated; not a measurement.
{"formula": "LaGaTe2", "space_group": "P2_1/m", "property": "point defect", "of": {"defect": "La vacancy"}, "method": {"name": "r²SCAN+rVV10 supercell at one k-point, searched from several starting structures in PBEsol, corrected for its size, and set against HSE06's band edges", "program": "VASP 6.6.1, with our DFT code for the band edges and the permittivity, and pydefect 0.10.1 for the correction"}, "notes": ["Charges from +3 to −3 were calculated, in a supercell of 48 atoms whose images lie 11.0 Å apart. There, at one mean-value k-point, away from Γ, VASP relaxed 19 defect structures with PBEsol, and then, with r²SCAN+rVV10, the best at each charge that the defect held. A relaxation stops, often at its first step in the second functional, once it is predicted to gain under 4 meV more in the first or 8 meV in the second, and that gain is counted. One that runs out of steps may have up to 50 meV left. The size correction (after Kumagai and Oba) uses a static permittivity of 20 to 39 by axis.", "The remaining notes are on the crystal's structure and ground state.", "The gap in r²SCAN+rVV10 is typically 20 to 30% too narrow, by our tests."], "caution": "Some of these results are doubtful; see the notes after them.", "values": {"stable_charges": null, "transition_levels": null, "formation_energy_with_fermi_level_at_valence_band_top_eV": null, "formation_energy_with_fermi_level_in_mid_gap_eV": null}, "structure": {"cell": {"a": 6.293, "b": 4.503, "c": 8.839, "beta": 110.32}, "sites": [["La", "2e", 0.1359, 0.25, 0.2919], ["Ga", "2e", 0.2663, 0.25, 0.8125], ["Te", "2e", 0.7043, 0.25, 0.4207], ["Te", "2e", 0.7241, 0.25, 0.9306]], "relaxed_in": "r²SCAN+rVV10", "starting_structure": "a calculated one from the Alexandria database"}, "ground_state": {"method": "r²SCAN+rVV10", "program": "our DFT code", "energy_above_hull_meV_per_atom": 23, "magnetic_order": "none"}, "notes_on_the_results": {"notes": ["The band edges are HSE06's, by our DFT code, 1.5 eV apart. Aligned by the mean electrostatic potential, HSE06's valence-band top lies 0.10 eV below r²SCAN+rVV10's, and its conduction-band bottom 0.15 eV above r²SCAN+rVV10's, whose gap is 1.27 eV with the supercell's settings. These values leave out spin–orbit coupling, which narrows the ground state's gap by 0.06 eV. Unless it is said below, a deep level stays put while those edges move, so its depth changes by that edge's shift.", "The defect's levels aren't settled, since at a charge of +3 the whole cell rearranged. Started from the same rearrangement, the perfect supercell gains nothing that matters in PBEsol, so the rearrangement is the defect's own, and reaches too far for this cell.", "The study goes on without counting those runs of the defect, so none of the numbers below is settled. As the Fermi level rises through the gap, the defect's charge goes from 0 to −1, then −3. (0/−1) is shallow: no deeper state of its hole was found, and a hydrogen-like model with a calculated band mass of 0.3 free-electron masses binds it by under 0.01 eV. (−1/−3) isn't settled: at a charge of −2, its hole might trap itself in so polar a crystal, and no distortion that would trap it was calculated. Whatever that state's energy, the charges −1 and −3 cross 0.42 eV above the valence-band top and 1.11 eV below the conduction-band bottom. The charge of −1 may not be stable at all, since the state at a charge of −2 may lie lower.", "At a charge of −1, its 2 nearest Ga (at first 3.27 Å away) move about 0.25 Å inwards, and its 7 nearest Te (at first 3.28 to 3.36 Å away) move by up to 0.5 Å outwards and 0.1 Å inwards. At a charge of −3, its 2 nearest Ga (at first 3.27 Å away) move about 0.25 Å inwards, and its 7 nearest Te (at first 3.28 to 3.36 Å away) move by under 0.05 Å on average.", "Formation energy, not settled: 1.28 eV with the Fermi level in mid-gap (2.73 eV at the valence-band top and −1.00 eV at the conduction-band bottom), under the conditions of growth that favour the defect most, with a chemical potential, counted from the element at 0 K, of −3.46 eV for La, in equilibrium with elemental Ga, solid GaTe from the Materials Project and solid La₂Te₃ (structure by analogy). Where the energy is below zero, the defect would form until it had moved the Fermi level. These energies put the crystal 23 meV per atom above its competing phases of other formulas, which is within the functional's error, so it is taken as level with them, which narrows the chemical potentials' range or fixes them.", "At a charge of +3 at least one starting structure didn't settle, or rearranged the whole cell, and is left out. Much of the conduction-band bottom lies on La, whose 4f levels r²SCAN+rVV10 misplaces, so the defect's levels are less sure than usual.", "These further numbers aren't settled. A state at a charge of +3 isn't counted, since the whole cell rearranged. A state at a charge of −2 isn't counted, since a carrier might trap itself more deeply. If they are counted, then by r²SCAN+rVV10's own states, at +3, −1, −2 and −3, (+3/−1) lies 0.04 eV above the valence-band top, and the metastable (−2/−3) lies 0.21 eV above the valence-band top. A carrier in a wide orbital is counted from its band edge there, and moves with it from r²SCAN to HSE06. The energy of so spread a hole depends on the cell. At its one k-point, the perfect crystal's highest filled level lies 0.25 eV below the valence-band top."], "on_the_method": {"known_error": "This sort of defect wasn't checked systematically, but donors' levels deeper than 0.1 eV were 0.4 eV from measured ones on average, and anion vacancies' 0.6 eV; formation energies were 0.5 eV off for Schottky and Frenkel pairs, nearly all in halides, and a like calculation of neutral oxygen vacancies was 0.8 eV off."}}, "run_times": {"this_property": ["Our DFT code, r²SCAN single point, 2 runs (8 atoms): 6 s (36 k-points) and 18 s (160 k-points) on 4 vCPUs (Intel Xeon).", "Our DFT code, r²SCAN single point with band energies, 4 runs (8 atoms, 36 k-points): from 8 s (bands at 20 k-points) to 18 s (bands at 110 k-points) on 4 vCPUs, summing to 52 s.", "Our DFT code, r²SCAN single point with band energies (8 atoms, 36 k-points, bands at 46 k-points): 5 s on 16 vCPUs (AMD EPYC).", "Our DFT code, HSE06 single point with band energies (8 atoms, 72 k-points, bands at 6 k-points): 4.0 min on 16 vCPUs (Intel Xeon).", "Our DFT code, r²SCAN single point with band energies (8 atoms, 96 k-points, bands at 4 k-points): 7 s on 4 vCPUs (AMD EPYC 9R45).", "Our DFT code, r²SCAN DFPT Γ-point phonons, permittivity and Born charges with their ground state (8 atoms, 96 k-points, 288-point k-mesh for the density and further k-points of its own for the field's response): 99 s on 16 vCPUs (AMD EPYC).", "pydefect, finite-size charge corrections, 25 runs: 2 to 4 s each on 4 vCPUs, summing to 75 s.", "Its runs, timed or not, include those on the perfect crystal, and any on an element, but not those behind its hull of competing phases."]}}